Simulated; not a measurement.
{"material": "Zr9Ni11", "space_group": "I4/m (87)", "method": "Plane-wave PAW DFT in our DFT code, on a perfect, fully ordered crystal, which may really be disordered, or stable only at another pressure or temperature. The main method, r²SCAN, relaxed it at 0 K within its space group, and searched its primitive cell for a lower electronic or magnetic state. Its Fermi surface is in r²SCAN, PBEsol, LAK (the meta-GGA of Lebeda, Aschebrock and Kümmel), HSE06 and r²SCAN with spin–orbit coupling, all from that structure and any moments, with no further search. Spin–orbit coupling is left out unless it's named. The interpolated bands were cut into sheets at a row of energies, for a thermal mean at 295 K, and Chambers's formula was summed over the electrons' semiclassical orbits on them, without magnetic breakdown. Except in any section on phonons, the scattering isn't calculated. Every state is assumed to have either the same mean free path λ or the same relaxation time, whose size then cancels from the weak-field Hall coefficient. In r²SCAN, PBEsol, LAK, HSE06 and r²SCAN with spin–orbit coupling the sheets are the program's coarser ones, since the run with the usual ones failed. The Hall tensors for assumed scattering in r²SCAN, PBEsol, LAK, HSE06 and r²SCAN with spin–orbit coupling, at 295 K, and any bands' parts of them, come instead from further runs, in which our own code summed the weak-field limit of Chambers's formula over the sheets' triangles, with no orbits. Those sheets were cut at the usual accuracy.", "definitions": "The Hall tensor R is that of E = (R B) × J, and is negative for electrons. Its mean is a third of its trace. The Hall density is 1/|eR|, from that mean, and counts the carriers only for a single round pocket. ρλ is the resistivity times an equal path, and its mean is that of the mean conductivity. The Hall mobility is the size of the mean R over the mean resistivity, so in an anisotropic metal it mixes directions. It's left out where the anisotropy is extreme, or puts it above the mobility for every choice of axes. The ballistic conductance is per area of the named plane. x lies along a, y in the plane of a and b, and z at right angles to both.", "tests": "Our tests, as shares of a Hall tensor's largest component (or of 0.5e-10 m³/C, if that is more), for assumed scattering: in the main method, finer meshes and sheets moved about 4,000 metals' tensors at 0 K by a median 0.3%, about one in 100 by over 10%, and the worst by 56%. Our own sum over the triangles stands in for the orbits where the usual sheets failed, where ρλ differs over tenfold between directions, or where the tensors at 0 and 295 K lie very far apart. In PBEsol, VASP with BoltzTraP2 repeated 131 cells of up to 8 atoms within a median 2.5% for equal paths and 5% for equal times, though a tenth were over about 20% off, and the worst 73%. The finer settings moved the mean transverse magnetoresistance at 100 T nm by a median 0.3% of itself and up to 20%, where it's over 0.001%. HSE06's k-mesh is twice as coarse as the others', and neither it nor the phonons' meshes were tested.", "lab_check": "Our Hall coefficients missed their lab check, which was fixed beforehand for equal paths. In 15 nonmagnetic compounds at room temperature, two of them silicides and none an aluminide, the main method's differed from the measured ones by a median 59%, with one sign wrong, and 5 of 14 elements' signs were wrong too. For equal times the compounds' differed by 57%, with no sign wrong. With the phonons' own scattering they differed by 39%, with no sign wrong, in the 14 that gave a value. Most of the measurements are of films or were read off figures, and three doubtful ones were left out. Other studies of three of our worst misses, which we looked for only afterwards, differ from those used by up to tenfold and lie nearer to ours, so these figures may overstate our errors up to twofold.", "series": ["The Ni–Zr system: Hall coefficients"], "doubts": ["Some of these results are doubtful; see the notes after them."], "with_the_phonons'_scattering": "Its phonons weren't calculated, so its stability is unchecked too.", "Hall_coefficient_at_295_K_for_assumed_scattering_1e-10_m3_C": {"r²SCAN": {"equal_mean_free_paths": {"field along a": 3.73, "field along c": 7.67, "mean": 5.04}, "equal_relaxation_times": {"field along a": 2.47, "field along c": 8.26, "mean": 4.4}}, "PBEsol": {"equal_mean_free_paths": {"field along a": 2.68, "field along c": 4.99, "mean": 3.45}, "equal_relaxation_times": {"field along a": 2.5, "field along c": 6.18, "mean": 3.73}}, "LAK": {"equal_mean_free_paths": {"field along a": 4.33, "field along c": 7.85, "mean": 5.5}, "equal_relaxation_times": {"field along a": 2.19, "field along c": 9.1, "mean": 4.49}}, "HSE06": {"equal_mean_free_paths": {"field along a": 7.85, "field along c": 7.65, "mean": 7.79}, "equal_relaxation_times": {"field along a": 4.47, "field along c": 8.22, "mean": 5.72}}, "r²SCAN with spin–orbit coupling": {"equal_mean_free_paths": {"field along a": 3.95, "field along c": 7.65, "mean": 5.18}, "equal_relaxation_times": {"field along a": 2.48, "field along c": 8.04, "mean": 4.34}}}, "its_mean_for_equal_paths": {"sign": "All 5 methods with a value have it positive, though they share that assumption.", "range_across_methods_1e-10_m3_C": 4.34, "as_percent_of_their_mean_size": 80.0}, "from_that_mean": {"r²SCAN": {"sign": "as of holes", "Hall_density_1e22_per_cm3": 1.24, "Hall_density_per_atom": 0.196, "Hall_mobility_for_each_nm_of_path_cm2_V_s": 1.99}, "PBEsol": {"sign": "as of holes", "Hall_density_1e22_per_cm3": 1.81, "Hall_density_per_atom": 0.287, "Hall_mobility_for_each_nm_of_path_cm2_V_s": 1.42}, "LAK": {"sign": "as of holes", "Hall_density_1e22_per_cm3": 1.13, "Hall_density_per_atom": 0.18, "Hall_mobility_for_each_nm_of_path_cm2_V_s": 2.11}, "HSE06": {"sign": "as of holes", "Hall_density_1e22_per_cm3": 0.802, "Hall_density_per_atom": 0.127, "Hall_mobility_for_each_nm_of_path_cm2_V_s": 2.73}, "r²SCAN with spin–orbit coupling": {"sign": "as of holes", "Hall_density_1e22_per_cm3": 1.2, "Hall_density_per_atom": 0.191, "Hall_mobility_for_each_nm_of_path_cm2_V_s": 2.0}}, "by_band_in_r²SCAN_for_equal_paths": {"about": "The bands near the Fermi level, upwards in energy, but for those with next to no part. Two that a screw axis sticks together on a face of the zone count as one.", "bands": [{"percent_of_the_conductivity": 0.6, "part_of_the_mean_Hall_coefficient_1e-10_m3_C": 0.481}, {"percent_of_the_conductivity": 53.9, "part_of_the_mean_Hall_coefficient_1e-10_m3_C": 14.5}, {"percent_of_the_conductivity": 41.1, "part_of_the_mean_Hall_coefficient_1e-10_m3_C": -7.53}, {"percent_of_the_conductivity": 4.3, "part_of_the_mean_Hall_coefficient_1e-10_m3_C": -2.37}, {"percent_of_the_conductivity": 0.1, "part_of_the_mean_Hall_coefficient_1e-10_m3_C": -0.039}]}, "magnetoresistance": {"about": "The rise of the resistivity in a field, in % and to no finer than 0.001, for equal paths. It depends only on the field times the path. A mean is over fields and currents along x, y and z. These values have no lab check.", "transverse_mean": {"r²SCAN": {"100 T nm": 4.8, "1000 T nm": 120.0}, "PBEsol": {"100 T nm": 5.2, "1000 T nm": 120.0}, "LAK": {"100 T nm": 4.5, "1000 T nm": 110.0}, "HSE06": {"100 T nm": 4.8, "1000 T nm": 120.0}, "r²SCAN with spin–orbit coupling": {"100 T nm": 4.5, "1000 T nm": 120.0}}, "longitudinal_mean": {"r²SCAN": {"100 T nm": 2.5, "1000 T nm": 34.0}, "PBEsol": {"100 T nm": 2.8, "1000 T nm": 37.0}, "LAK": {"100 T nm": 2.2, "1000 T nm": 31.0}, "HSE06": {"100 T nm": 2.4, "1000 T nm": 31.0}, "r²SCAN with spin–orbit coupling": {"100 T nm": 2.2, "1000 T nm": 33.0}}, "in_r²SCAN_at_100_T_nm": {"field along x": {"current along x": 2.4, "current along y": 4.6, "current along z": 4.9}, "field along y": {"current along x": 4.6, "current along y": 2.4, "current along z": 4.9}, "field along z": {"current along x": 5.0, "current along y": 5.0, "current along z": 2.8}}}, "Fermi_surface": {"r²SCAN": {"rho_lambda_1e-16_ohm_m2": {"along a": 25.0, "along c": 26.1, "mean": 25.3}, "mean_speed_1e5_m_s": 2.45, "ballistic_conductance_1e15_S_m2": {"(001)": 0.288, "(100)": 0.299, "(110)": 0.299, "(101)": 0.294, "(111)": 0.294}}, "PBEsol": {"rho_lambda_1e-16_ohm_m2": {"along a": 23.2, "along c": 26.6, "mean": 24.3}, "mean_speed_1e5_m_s": 2.13, "ballistic_conductance_1e15_S_m2": {"(001)": 0.292, "(100)": 0.318, "(110)": 0.318, "(101)": 0.3, "(111)": 0.303}}, "LAK": {"rho_lambda_1e-16_ohm_m2": {"along a": 26.3, "along c": 25.5, "mean": 26.1}, "mean_speed_1e5_m_s": 2.53, "ballistic_conductance_1e15_S_m2": {"(001)": 0.288, "(100)": 0.287, "(110)": 0.284, "(101)": 0.291, "(111)": 0.289}}, "HSE06": {"rho_lambda_1e-16_ohm_m2": {"along a": 28.4, "along c": 28.9, "mean": 28.6}, "mean_speed_1e5_m_s": 3.21, "ballistic_conductance_1e15_S_m2": {"(001)": 0.255, "(100)": 0.265, "(110)": 0.263, "(101)": 0.263, "(111)": 0.262}}, "r²SCAN with spin–orbit coupling": {"rho_lambda_1e-16_ohm_m2": {"along a": 25.6, "along c": 26.5, "mean": 25.9}, "mean_speed_1e5_m_s": 2.39, "ballistic_conductance_1e15_S_m2": {"(001)": 0.282, "(100)": 0.293, "(110)": 0.291, "(101)": 0.288, "(111)": 0.288}}}, "at_0_K": {"Hall_coefficient_1e-10_m3_C": {"r²SCAN": {"equal_mean_free_paths": {"field along a": 8.09, "field along c": 11.8, "mean": 9.32}, "equal_relaxation_times": {"field along a": 5.43, "field along c": 11.1, "mean": 7.31}}}, "largest_change_of_a_component_with_finer_meshes_and_sheets_in_r²SCAN": {"equal_mean_free_paths": {"1e-10_m3_C": 0.038, "percent_of_the_largest_component": 0.3}, "equal_relaxation_times": {"1e-10_m3_C": 0.033, "percent_of_the_largest_component": 0.3}}}, "copper_calculated_likewise": {"Hall_coefficient_at_295_K_1e-10_m3_C": {"with_the_phonons'_scattering": {"r²SCAN": -0.399, "PBEsol": -0.389, "RPBE": -0.477}, "equal_mean_free_paths": {"r²SCAN": -0.357, "PBEsol": -0.358, "LAK": -0.35, "HSE06": -0.375}, "equal_relaxation_times": {"r²SCAN": -0.452, "PBEsol": -0.453, "LAK": -0.444, "HSE06": -0.472}}, "transverse_magnetoresistance_at_100_T_nm_percent": {"r²SCAN": 0.027, "PBEsol": 0.027, "LAK": 0.027, "HSE06": 0.028}}, "structure_in_r²SCAN": {"conventional_cell": {"lengths_A": [9.9342, 9.9342, 6.4312], "angles_deg": [90.0, 90.0, 90.0]}, "primitive_vectors_A": [[-4.9671, 4.9671, 3.2156], [4.9671, -4.9671, 3.2156], [4.9671, 4.9671, -3.2156]], "fractional_sites": [["Zr", 0.0, 0.0, 0.0], ["Zr", 0.3116, 0.0901, 0.4018], ["Zr", 0.6884, 0.9099, 0.5982], ["Zr", 0.0901, 0.6884, 0.7785], ["Zr", 0.9099, 0.3116, 0.2215], ["Zr", 0.5851, 0.2496, 0.8347], ["Zr", 0.4149, 0.7504, 0.1653], ["Zr", 0.2496, 0.4149, 0.6644], ["Zr", 0.7504, 0.5851, 0.3356], ["Ni", 0.5, 0.5, 0.0], ["Ni", 0.75, 0.25, 0.5], ["Ni", 0.25, 0.75, 0.5], ["Ni", 0.9791, 0.3243, 0.8944], ["Ni", 0.4299, 0.0847, 0.1056], ["Ni", 0.3243, 0.4299, 0.3452], ["Ni", 0.0847, 0.9791, 0.6548], ["Ni", 0.0209, 0.6757, 0.1056], ["Ni", 0.5701, 0.9153, 0.8944], ["Ni", 0.6757, 0.5701, 0.6548], ["Ni", 0.9153, 0.0209, 0.3452]]}, "notes_on_the_results": {"doubts": ["In HSE06 the program warned of a possible lower state, with a gap or unpaired spins, though true metals can get that warning too. None was searched for.", "In r²SCAN its bands' parts of the mean Hall coefficient for equal paths nearly cancel, so unequal scattering could change even its sign."]}, "run_times": ["relaxation of the crystal in our DFT code, with no result as it ran out of memory: 1,597 s on 32 vCPUs (AMD EPYC 9755).", "r²SCAN relaxation of the crystal, with a search for lower electronic states, in our DFT code (20 atoms): 177 s on one H100.", "r²SCAN Fermi sheets at 295 K, with their orbits in a magnetic field, in our DFT code, in which at least one calculation stopped for want of memory: 392 s on 16 vCPUs (Intel Xeon).", "r²SCAN Fermi sheets at 295 K, with their orbits in a magnetic field, in our DFT code (20 atoms): 210 s on 16 vCPUs (AMD EPYC).", "r²SCAN Fermi sheets at 0 K, with their orbits in a magnetic field, in our DFT code, 2 runs (20 atoms): 97 to 788 s each on 16 vCPUs (AMD EPYC, Intel Xeon).", "PBEsol Fermi sheets at 295 K, with their orbits in a magnetic field, in our DFT code, in which at least one calculation stopped for want of memory: 351 s on 16 vCPUs (Intel Xeon).", "PBEsol Fermi sheets at 295 K, with their orbits in a magnetic field, in our DFT code (20 atoms): 290 s on 16 vCPUs (AMD EPYC 9755).", "LAK Fermi sheets at 295 K, with their orbits in a magnetic field, in our DFT code, in which at least one calculation stopped for want of memory: 399 s on 16 vCPUs (Intel Xeon).", "LAK Fermi sheets at 295 K, with their orbits in a magnetic field, in our DFT code (20 atoms): 185 s on 16 vCPUs (Intel Xeon).", "HSE06 Fermi sheets at 295 K, with their orbits in a magnetic field, in our DFT code, in which at least one calculation stopped for want of memory: 795 s on 16 vCPUs (AMD EPYC).", "HSE06 Fermi sheets at 295 K, with their orbits in a magnetic field, in our DFT code (20 atoms): 191 s on 16 vCPUs (AMD EPYC).", "r²SCAN with spin–orbit coupling Fermi sheets at 295 K, with their orbits in a magnetic field, in our DFT code, in which at least one calculation stopped for want of memory: 786 s on 16 vCPUs (AMD EPYC).", "r²SCAN with spin–orbit coupling Fermi sheets at 295 K, with their orbits in a magnetic field, in our DFT code (20 atoms): 959 s on 16 vCPUs (Intel Xeon).", "r²SCAN Fermi sheets at 295 K, for the sum over their triangles, in our DFT code, in which at least one calculation stopped for want of memory: 225 s on 16 vCPUs (Intel Xeon).", "r²SCAN Fermi sheets at 295 K, for the sum over their triangles, in our DFT code (20 atoms): 485 s on 32 vCPUs (AMD EPYC).", "PBEsol Fermi sheets at 295 K, for the sum over their triangles, in our DFT code, in which at least one calculation stopped for want of memory: 266 s on 16 vCPUs (Intel Xeon).", "PBEsol Fermi sheets at 295 K, for the sum over their triangles, in our DFT code (20 atoms): 761 s on 32 vCPUs (AMD EPYC).", "LAK Fermi sheets at 295 K, for the sum over their triangles, in our DFT code (20 atoms): 2,795 s on 16 vCPUs (Intel Xeon).", "HSE06 Fermi sheets at 295 K, for the sum over their triangles, in our DFT code (20 atoms): 4,020 s on 16 vCPUs (Intel Xeon).", "r²SCAN with spin–orbit coupling Fermi sheets at 295 K, for the sum over their triangles, in our DFT code, in which at least one calculation stopped for want of memory: 344 s on 16 vCPUs (AMD EPYC 9755).", "r²SCAN with spin–orbit coupling Fermi sheets at 295 K, for the sum over their triangles, in our DFT code, in which at least one calculation stopped for want of memory: 523 s on 32 vCPUs (Intel Xeon).", "r²SCAN with spin–orbit coupling Fermi sheets at 295 K, for the sum over their triangles, in our DFT code (20 atoms): 2,285 s on 32 vCPUs (AMD EPYC)."]}